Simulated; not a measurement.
{"formula": "Li3SbO4", "space_group": "P2/c", "property": "relaxed structure and formation energy", "method": {"name": "r²SCAN", "program": "dft", "known_error": "On oxides and halides in our tests, it missed measured formation enthalpies by 0.07 eV per atom and volumes by 1% on average. Its competing phases and elements may have used any of our builds. Put on one zero, their energies agreed within 0.13 meV per atom in nine of ten, but about one magnetic run in fifty ended in another state."}, "notes": ["A learned potential took the relaxation's first steps, and DFT finished it. No distortion of lower symmetry was looked for, except any that an order of spins or orbitals brings, so the crystal may be unstable against one.", "The values with spin–orbit coupling rest on a further run, with no atom moved. All the others leave it out.", "The hull is built from a list of measured and predicted phases of these elements, in the same method. Most of those were relaxed by a learned potential and then loosely by DFT, which in a few left the potential's cell as it was.", "A label such as Li1 counts that element's sites, in the structure's order.", "The formation energy is relative to bcc Li, rhombohedral Sb and O₂ molecules.", "The gap in r²SCAN is typically 20 to 30% too narrow, by our tests."], "values": {"formation_energy_eV_per_atom": -2.022, "energy_above_hull_meV_per_atom": 0, "cohesive_energy_eV_per_atom": 4.35, "band_gap_eV": 4.1, "gap_is_direct": false, "least_direct_gap_eV": 4.14, "density_g_per_cm3": 4.55, "volume_Å3_per_atom": 9.42, "magnetic_order": "none", "formation_energy_with_spin_orbit_eV_per_atom": -2.017, "band_gap_with_spin_orbit_eV": 4.1, "least_direct_gap_with_spin_orbit_eV": 4.15, "dimensions_of_bonding": 3, "is_polar": false, "nearest_neighbours_Å": {"Sb–O": 1.93, "Li–O": 2.03}, "neighbours": {"Li1": "6 O (2 at 2.03, 2 at 2.05 and 2 at 2.55 Å) [LiO₆ octahedron, uneven bonds, angles 77 to 102°]", "Li2": "6 O (2 at 2.05, 2 at 2.18 and 2 at 2.20 Å) [LiO₆ octahedron, angles 81 to 101°]", "Li3": "6 O (2 at 2.07, 2 at 2.16 and 2 at 2.24 Å) [LiO₆ octahedron, angles 77 to 98°]", "Sb": "6 O (2 at 1.93, 2 at 2.01 and 2 at 2.05 Å) [SbO₆ octahedron, angles 80 to 95°]", "O1": "1 Sb at 1.93 Å and 5 Li at 2.03 to 2.16 Å", "O2": "2 Sb at 2.01 and 2.05 Å and 4 Li (3 at 2.18 to 2.24 and 1 at 2.55 Å)"}, "shortest_distances_of_other_pairs_Å": {"Li–Li": 2.58, "Li–Sb": 2.83, "Sb–Sb": 3.1}, "lowest_mixture_of_other_formulas": [{"formula": "Li5SbO5", "space_group": "C2/m", "share_of_atoms": 0.688, "formation_energy_eV_per_atom": -2.038, "structure_is_from": "the Materials Project"}, {"formula": "LiSbO3", "space_group": "Pnna", "share_of_atoms": 0.312, "formation_energy_eV_per_atom": -1.853, "structure_is_from": "the Materials Project"}], "energy_above_that_mixture_meV_per_atom": -42}, "measured": ["Measured at an unlisted temperature: a = 5.146 Å, b = 6.079 Å, c = 5.129 Å and β = 108.86° (Bernès et al., Acta Crystallographica C, 2001; COD 2012121). The relaxed volume is 0.8% smaller. In the measured cell, the relaxed fractional coordinates put every atom within 0.04 Å of its measured place.", "Measured: volume 9.49 Å³/atom (293 K, diffraction)."], "structure": {"cell": {"a": 5.113, "b": 6.079, "c": 5.113, "beta": 108.54}, "sites": [["Li", "2e", 0, 0.0709, 0.25], ["Li", "2e", 0, 0.6469, 0.25], ["Li", "2f", 0.5, 0.8891, 0.25], ["Sb", "2f", 0.5, 0.3555, 0.25], ["O", "4g", 0.255, 0.1386, 0.0227], ["O", "4g", 0.2762, 0.3977, 0.5061]], "relaxed_in": "r²SCAN", "before_relaxation": {"source": "a measured one from the Crystallography Open Database", "space_group": "P2/c", "cell": {"a": 5.146, "b": 6.079, "c": 5.129, "beta": 108.86}, "sites": [["Li", "2e", 0, 0.0773, 0.25], ["Li", "2e", 0, 0.6485, 0.25], ["Li", "2f", 0.5, 0.8839, 0.25], ["Sb", "2f", 0.5, 0.3566, 0.25], ["O", "4g", 0.2545, 0.1409, 0.0231], ["O", "4g", 0.2786, 0.3979, 0.5036]]}}, "notes_on_the_results": {"notes": ["Through its 6 O, Li1 shares edges with 10 Li and 2 Sb, and corners with 2 Li (Li–O–Li 163°) and 4 Sb. Through its 6 O, Li2 shares edges with 8 Li and 4 Sb, and corners with 4 Li (Li–O–Li 171°) and 2 Sb. Through its 6 O, Li3 shares edges with 8 Li and 4 Sb, and corners with 6 Li (Li–O–Li 163 to 171°). Through its 6 O, Sb shares edges with 10 Li and 2 Sb, and corners with 6 Li.", "Learned potentials relaxed some other structures of this formula and put them higher, and DFT didn't calculate them. The nearest is in space group Pmn2_1, and is estimated to lie about 70 meV per atom higher.", "The relaxed crystal is itself among the listed phases, one from the Materials Project, and the Materials Project or the COD lists a sample in its space group.", "No moments survive from a start with parallel spins.", "The band gap is indirect, from the zone-boundary point k = (0, 0.5, 0) to Γ. The least direct gap lies at Γ. Here k is in the reciprocal axes of the conventional cell."]}, "run_times": {"relaxation_and_ground_state": ["r²SCAN single point, 2 runs (16 atoms): 6 s (40 k-points) and 12 s (60 k-points, spin-polarised) on 4 vCPUs (AMD EPYC).", "r²SCAN single point (16 atoms, 280 k-points): 9 s on 16 vCPUs (AMD EPYC).", "r²SCAN relaxation (16 atoms, 60 k-points, 6 steps): 11 s on 16 vCPUs (AMD EPYC).", "r²SCAN single point with band energies (16 atoms, 60 k-points, bands at 121 k-points): 7 s on 16 vCPUs (AMD EPYC).", "r²SCAN single point with band energies, 2 runs (16 atoms, 60 k-points): 7 s (bands at 10 k-points) and 8 s (bands at 20 k-points) on 4 vCPUs (AMD EPYC).", "r²SCAN+SOC single point with band energies (16 atoms, 40 k-points, bands at 14 k-points): 10 s on 16 vCPUs (AMD EPYC).", "Together these used 12 vCPU-minutes."]}}